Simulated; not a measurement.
{"formula": "La3Au8Al3", "space_group": "C2/m", "property": "Mössbauer parameters", "of": {"nucleus": "197Au"}, "method": {"name": "r²SCAN", "program": "dft", "known_error": "Those of linear gold(I) were 11 to 38% too small, and those of square-planar gold(III) up to 1.9 mm/s off, most of all where the measured one is near zero."}, "notes": ["Spin–orbit coupling is left out, which can move the gradients at and beside Au. In our tests it moved some heavy elements' by next to nothing, and Bi's in Bi₂Se₃ by over half.", "Where the asymmetry is near 1, the signs and Vzz's axis say little.", "The line was fitted to shifts from −1.47 to +2.45 mm/s, so one outside that range may be further off."], "values": {"sites": {"Au1": {"isomer_shift_mm_per_s": null, "quadrupole_splitting_mm_per_s": 3.29, "Vzz_1e21_V_per_m2": 30.9, "asymmetry": 0.14, "Vzz_axis": "at 90° to its shortest bond (to Al)"}, "Au2": {"isomer_shift_mm_per_s": null, "quadrupole_splitting_mm_per_s": 1.81, "Vzz_1e21_V_per_m2": 15.3, "asymmetry": 0.87, "Vzz_axis": "at 74° to its shortest bond (to Al)"}, "Au3": {"isomer_shift_mm_per_s": null, "quadrupole_splitting_mm_per_s": 3.78, "Vzz_1e21_V_per_m2": 33.4, "asymmetry": 0.64, "Vzz_axis": "at 82° to its shortest bond (to Al)"}, "Au4": {"isomer_shift_mm_per_s": null, "quadrupole_splitting_mm_per_s": 1.06, "Vzz_1e21_V_per_m2": 9.93, "asymmetry": 0.15, "Vzz_axis": "at 67° to its shortest bond (to Al)"}}}, "structure": {"cell": {"a": 16.898, "b": 4.6, "c": 9.135, "beta": 123.27}, "sites": [["La", "2a", 0, 0, 0], ["La", "4i", 0.295, 0, 0.2592], ["Au", "4i", 0.1179, 0, 0.835], ["Au", "4i", 0.1414, 0, 0.4365], ["Au", "4i", 0.3586, 0, 0.9626], ["Au", "4i", 0.4861, 0, 0.6561], ["Al", "2c", 0, 0, 0.5], ["Al", "4i", 0.3273, 0, 0.6578]], "relaxed_in": "r²SCAN", "starting_structure": "a calculated one from the Alexandria database"}, "ground_state": {"method": "r²SCAN", "program": "dft", "energy_above_hull_meV_per_atom": 21, "magnetic_order": "none"}, "notes_on_the_results": {"notes": ["The parameters are for atoms at rest. Velocities are for the γ ray of 77.3 keV. The splitting has the sign of eQVzz, for the ground level's tabulated quadrupole moment Q of +547 mb (Stone, IAEA, INDC(NDS)-0833, 2021). A site's number counts its element's sites in the structure's order.", "At Au1 the isomer shift comes out as +5.53 mm/s.", "At Au2 the isomer shift comes out as +4.71 mm/s.", "At Au3 the isomer shift comes out as +5.43 mm/s.", "At Au4 the isomer shift comes out as +2.28 mm/s.", "By Löwdin's projections in the DFT code, Au1's d orbitals hold 9.61 electrons, and dxy + dx²−y² − (dxz + dyz)/2 − dz² is −0.01, with z along the axis of Vzz; Au2's d orbitals hold 9.59 electrons, and dxy + dx²−y² − (dxz + dyz)/2 − dz² is −0.02, with z along the axis of Vzz; Au3's d orbitals hold 9.62 electrons, and dxy + dx²−y² − (dxz + dyz)/2 − dz² is −0.03, with z along the axis of Vzz. These counts move charge from anions to cations, so they compare only between sites with like neighbours, and to about 0.03 electron. A positive imbalance makes Vzz more positive, but uneven p orbitals, which aren't counted, often outweigh it.", "The isomer shift is against a source in Pt, from the density at the nucleus by a straight line that is fitted to the measured shifts of 12 sites. It misses those by nearly a fifth of their range, so the shift isn't given as a value."]}, "run_times": {"this_property": ["r²SCAN single point with electric field gradients (14 atoms, 675 k-points): 43 s on 16 vCPUs (Intel Xeon).", "r²SCAN single point with electric field gradients on a coarser k-mesh as a check (14 atoms, 324 k-points): 2.0 min on 4 vCPUs (Intel Xeon).", "r²SCAN single point (14 atoms, 324 k-points): 26 s on 16 vCPUs (AMD EPYC).", "Together these used 26 vCPU-minutes."]}}